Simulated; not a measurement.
{"series": "Ions by the loss of F from SiF₄₋ₙ(NH2)ₙ, in the gas", "what_changes": "the number of F ligands that NH2 replaces, n", "about": "These values are gathered from the members' own records, and the series may have further members that aren't given here. A pair of members is compared in the methods that have both. The methods disagree on it if two put it in opposite orders, each by more than any stated margin, and it's otherwise too close to tell if one is within that margin. Signs are counted likewise. A percentage is null where the mean size is within the margin. Agreement between methods doesn't show that they're right.", "quantities": [{"quantity": "the threshold at 0 K of dissociative attachment, with the electron on what is lost, in eV", "methods_and_checks": ["A threshold is the least energy that an electron has to bring for the parts at rest, with no barrier or resonance calculated, and a negative one means that the step gives out energy. Single points in PySCF, in a triple-zeta basis with diffuse functions (quadruple zeta for CCSD(T)), on ωB97X-D3(BJ) structures, with a shared spin–orbit shift and, unless the value is vertical, zero-point energy. A member may never have been made. Each ion has the lowest form that any start reached. Other isomers weren't searched for, and may lie lower. Thresholds of attachment aren't checked against measurements."], "members": [{"member": "e⁻ + SiF4 → SiF3 + F⁻", "ωB97M-V": 3.68, "PBE0-D3(BJ)": 3.52, "r²SCAN-D4": 3.56, "B2GP-PLYP-D3(BJ)": 3.59, "CCSD(T)": 3.75}, {"member": "e⁻ + SiF3(NH2) → SiF2(NH2) + F⁻", "ωB97M-V": 3.71, "PBE0-D3(BJ)": 3.53, "r²SCAN-D4": 3.55, "B2GP-PLYP-D3(BJ)": 3.61, "CCSD(T)": 3.75}, {"member": "e⁻ + SiF2(NH2)2 → SiF(NH2)2 + F⁻", "ωB97M-V": 3.77, "PBE0-D3(BJ)": 3.58, "r²SCAN-D4": 3.6, "B2GP-PLYP-D3(BJ)": 3.66, "CCSD(T)": 3.78}, {"member": "e⁻ + SiF(NH2)3 → Si(NH2)3 + F⁻", "ωB97M-V": 3.75, "PBE0-D3(BJ)": 3.55, "r²SCAN-D4": 3.58, "B2GP-PLYP-D3(BJ)": 3.64, "CCSD(T)": 3.75}], "agreement": {"margin": 0.05, "all methods": {"on_each_member's_sign": {"agree": 4, "disagree": 0}, "on_each_pair's_order": {"agree": 0, "disagree": 0, "too_close_to_tell": 6}}, "PBE0-D3(BJ) against ωB97M-V": {"on_each_member's_sign": {"agree": 4, "disagree": 0}, "on_each_pair's_order": {"agree": 1, "disagree": 0, "too_close_to_tell": 5}, "mean_difference": -0.183, "mean_absolute_difference_as_percent_of_the_mean_size": 4.9, "mean_absolute_difference_in_changes_between_members_as_percent_of_their_mean_size": 41.9}, "r²SCAN-D4 against ωB97M-V": {"on_each_member's_sign": {"agree": 4, "disagree": 0}, "on_each_pair's_order": {"agree": 0, "disagree": 0, "too_close_to_tell": 6}, "mean_difference": -0.155, "mean_absolute_difference_as_percent_of_the_mean_size": 4.2, "mean_absolute_difference_in_changes_between_members_as_percent_of_their_mean_size": 51.6}, "B2GP-PLYP-D3(BJ) against ωB97M-V": {"on_each_member's_sign": {"agree": 4, "disagree": 0}, "on_each_pair's_order": {"agree": 1, "disagree": 0, "too_close_to_tell": 5}, "mean_difference": -0.103, "mean_absolute_difference_as_percent_of_the_mean_size": 2.7, "mean_absolute_difference_in_changes_between_members_as_percent_of_their_mean_size": 22.6}, "CCSD(T) against ωB97M-V": {"on_each_member's_sign": {"agree": 4, "disagree": 0}, "on_each_pair's_order": {"agree": 0, "disagree": 0, "too_close_to_tell": 6}, "mean_difference": 0.03, "mean_absolute_difference_as_percent_of_the_mean_size": 0.8, "mean_absolute_difference_in_changes_between_members_as_percent_of_their_mean_size": 77.4}}}, {"quantity": "the threshold at 0 K of dissociative ionisation, in eV", "methods_and_checks": ["A threshold is the least energy that an electron has to bring for the parts at rest, with no barrier or resonance calculated, and a negative one means that the step gives out energy. Single points in PySCF, in a triple-zeta basis with diffuse functions (quadruple zeta for CCSD(T)), on ωB97X-D3(BJ) structures, with a shared spin–orbit shift and, unless the value is vertical, zero-point energy. A member may never have been made. Each ion has the lowest form that any start reached. Other isomers weren't searched for, and may lie lower. The check that follows covers only the members that are marked as within it. On 16 measured thresholds of dissociative ionisation (of halomethanes, three hydrides and three carbonyls), ωB97M-V is off by a mean of 0.25 eV (2.1%), which passes the limit of 3% that was set beforehand, as do its trends."], "members": [{"member": "e⁻ + SiF4 → SiF3⁺ + F + 2 e⁻", "ωB97M-V": 16.02, "PBE0-D3(BJ)": 15.98, "r²SCAN-D4": 16.09, "B2GP-PLYP-D3(BJ)": 16.06, "CCSD(T)": 16.17}, {"member": "e⁻ + SiF3(NH2) → SiF2(NH2)⁺ + F + 2 e⁻", "ωB97M-V": 14.48, "PBE0-D3(BJ)": 14.4, "r²SCAN-D4": 14.52, "B2GP-PLYP-D3(BJ)": 14.49, "CCSD(T)": 14.61}, {"member": "e⁻ + SiF2(NH2)2 → SiF(NH2)2⁺ + F + 2 e⁻", "ωB97M-V": 13.32, "PBE0-D3(BJ)": 13.21, "r²SCAN-D4": 13.34, "B2GP-PLYP-D3(BJ)": 13.31, "CCSD(T)": 13.45}, {"member": "e⁻ + SiF(NH2)3 → Si(NH2)3⁺ + F + 2 e⁻", "ωB97M-V": 12.31, "PBE0-D3(BJ)": 12.19, "r²SCAN-D4": 12.33, "B2GP-PLYP-D3(BJ)": 12.29, "CCSD(T)": 12.44}], "agreement": {"margin": 0.05, "all methods": {"on_each_member's_sign": {"agree": 4, "disagree": 0}, "on_each_pair's_order": {"agree": 6, "disagree": 0}}, "PBE0-D3(BJ) against ωB97M-V": {"on_each_member's_sign": {"agree": 4, "disagree": 0}, "on_each_pair's_order": {"agree": 6, "disagree": 0}, "mean_difference": -0.0875, "mean_absolute_difference_as_percent_of_the_mean_size": 0.6, "mean_absolute_difference_in_changes_between_members_as_percent_of_their_mean_size": 2.2}, "r²SCAN-D4 against ωB97M-V": {"on_each_member's_sign": {"agree": 4, "disagree": 0}, "on_each_pair's_order": {"agree": 6, "disagree": 0}, "mean_difference": 0.0375, "mean_absolute_difference_as_percent_of_the_mean_size": 0.3, "mean_absolute_difference_in_changes_between_members_as_percent_of_their_mean_size": 1.4}, "B2GP-PLYP-D3(BJ) against ωB97M-V": {"on_each_member's_sign": {"agree": 4, "disagree": 0}, "on_each_pair's_order": {"agree": 6, "disagree": 0}, "mean_difference": 0.005, "mean_absolute_difference_as_percent_of_the_mean_size": 0.1, "mean_absolute_difference_in_changes_between_members_as_percent_of_their_mean_size": 1.6}, "CCSD(T) against ωB97M-V": {"on_each_member's_sign": {"agree": 4, "disagree": 0}, "on_each_pair's_order": {"agree": 6, "disagree": 0}, "mean_difference": 0.135, "mean_absolute_difference_as_percent_of_the_mean_size": 1.0, "mean_absolute_difference_in_changes_between_members_as_percent_of_their_mean_size": 0.5}}}, {"quantity": "the threshold at 0 K of dissociative attachment, with the electron on what remains, in eV", "methods_and_checks": ["A threshold is the least energy that an electron has to bring for the parts at rest, with no barrier or resonance calculated, and a negative one means that the step gives out energy. Single points in PySCF, in a triple-zeta basis with diffuse functions (quadruple zeta for CCSD(T)), on ωB97X-D3(BJ) structures, with a shared spin–orbit shift and, unless the value is vertical, zero-point energy. A member may never have been made. Each ion has the lowest form that any start reached. Other isomers weren't searched for, and may lie lower. Thresholds of attachment aren't checked against measurements."], "members": [{"member": "e⁻ + SiF4 → SiF3⁻ + F", "ωB97M-V": 4.47, "PBE0-D3(BJ)": 4.45, "r²SCAN-D4": 4.68, "B2GP-PLYP-D3(BJ)": 4.64, "CCSD(T)": 4.71}, {"member": "e⁻ + SiF3(NH2) → SiF2(NH2)⁻ + F", "ωB97M-V": 5.23, "PBE0-D3(BJ)": 5.18, "r²SCAN-D4": 5.38, "B2GP-PLYP-D3(BJ)": 5.35, "CCSD(T)": 5.38}, {"member": "e⁻ + SiF2(NH2)2 → SiF(NH2)2⁻ + F", "ωB97M-V": 5.87, "PBE0-D3(BJ)": 5.81, "r²SCAN-D4": 5.99, "B2GP-PLYP-D3(BJ)": 5.98, "CCSD(T)": 5.97}, {"member": "e⁻ + SiF(NH2)3 → Si(NH2)3⁻ + F", "ωB97M-V": 6.28, "PBE0-D3(BJ)": 6.17, "r²SCAN-D4": 6.31, "B2GP-PLYP-D3(BJ)": 6.33, "CCSD(T)": 6.29}], "agreement": {"margin": 0.05, "all methods": {"on_each_member's_sign": {"agree": 4, "disagree": 0}, "on_each_pair's_order": {"agree": 6, "disagree": 0}}, "PBE0-D3(BJ) against ωB97M-V": {"on_each_member's_sign": {"agree": 4, "disagree": 0}, "on_each_pair's_order": {"agree": 6, "disagree": 0}, "mean_difference": -0.06, "mean_absolute_difference_as_percent_of_the_mean_size": 1.1, "mean_absolute_difference_in_changes_between_members_as_percent_of_their_mean_size": 4.6}, "r²SCAN-D4 against ωB97M-V": {"on_each_member's_sign": {"agree": 4, "disagree": 0}, "on_each_pair's_order": {"agree": 6, "disagree": 0}, "mean_difference": 0.127, "mean_absolute_difference_as_percent_of_the_mean_size": 2.3, "mean_absolute_difference_in_changes_between_members_as_percent_of_their_mean_size": 9.4}, "B2GP-PLYP-D3(BJ) against ωB97M-V": {"on_each_member's_sign": {"agree": 4, "disagree": 0}, "on_each_pair's_order": {"agree": 6, "disagree": 0}, "mean_difference": 0.112, "mean_absolute_difference_as_percent_of_the_mean_size": 2.1, "mean_absolute_difference_in_changes_between_members_as_percent_of_their_mean_size": 6.1}, "CCSD(T) against ωB97M-V": {"on_each_member's_sign": {"agree": 4, "disagree": 0}, "on_each_pair's_order": {"agree": 6, "disagree": 0}, "mean_difference": 0.125, "mean_absolute_difference_as_percent_of_the_mean_size": 2.3, "mean_absolute_difference_in_changes_between_members_as_percent_of_their_mean_size": 12.2}}}]}